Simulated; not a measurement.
{"formula": "HfGeO4", "space_group": "I4_1/a", "property": "point defect", "of": {"defect": "interstitial H"}, "method": {"name": "HSE06 supercell at one k-point, with the atoms relaxed from where r²SCAN left them after a search in PBEsol, and corrected for its size, with r²SCAN's changes of energy in a larger supercell of 192 atoms", "program": "VASP 6.6.1, with our DFT code for the band gap and the permittivities, and pydefect 0.10.1 for the correction", "known_error": "Hydrogen's levels were 0.09 eV from measured ones on average in eight semiconductors, though in wide gaps it came out deep where a shallow state is also seen; those tests had no larger supercell and no relaxation in the hybrid."}, "notes": ["Charges from +1 to −1 were calculated, in a supercell of 96 atoms whose images lie 9.7 Å apart. There, at one mean-value k-point, away from Γ, VASP relaxed 13 defect structures with PBEsol, and then, with r²SCAN, the best at each charge that the defect held. A relaxation stops, often at its first step in the second functional, once it is predicted to gain under 4 meV more in the first or 8 meV in the second, and that gain is counted. One that runs out of steps may have up to 50 meV left. The size correction (after Kumagai and Oba) uses a static permittivity of 13.9 to 17.3 by axis.", "Only its likeliest places were calculated, so a lower one may have been missed. Only the nearest neighbours are listed, so longer bonds may be left out.", "The remaining notes are on the crystal's structure and ground state.", "The gap in r²SCAN is typically 20 to 30% too narrow, by our tests."], "caution": "Some of these results are doubtful; see the notes after them.", "structure": {"origin_choice": 2, "cell": {"a": 4.854, "c": 10.52}, "sites": [["Hf", "4a", 0, 0.25, 0.125], ["Ge", "4b", 0, 0.25, 0.625], ["O", "16f", 0.1725, 0.0183, 0.2933]], "relaxed_in": "r²SCAN", "starting_structure": "a measured one from the Crystallography Open Database"}, "values": {"host_band_gap_eV": 6.24, "stable_charges": [1, -1], "transition_levels": [{"charges": "+1/-1", "above_valence_band_eV": 4.46, "below_conduction_band_eV": 1.79}]}, "ground_state": {"method": "r²SCAN", "program": "our DFT code", "energy_above_hull_meV_per_atom": 0, "magnetic_order": "none"}, "notes_on_the_results": {"notes": ["VASP then relaxed the perfect cell and three of the defect's structures in HSE06, on the same lattice. The perfect cell's atoms hardly moved. The valence-band top is the perfect cell's highest level, moved by r²SCAN's step from its k-point to the true top. The gap of 6.24 eV is HSE06's by our DFT code on r²SCAN's structure, plus the 0.03 eV by which relaxing widened it at the cell's k-point. These values leave out spin–orbit coupling, which hardly changes the ground state's gap.", "With r²SCAN, VASP also relaxed the states that are stable or nearly so in a larger supercell, of 192 atoms whose images lie 13.7 Å apart, and corrected them likewise. That changed their energies by +0.01 eV at +1, 0.00 eV at 0 and −0.06 eV at −1. HSE06 wasn't run in that cell, and its energies at those charges are given the same changes.", "As the Fermi level rises through the gap, the defect's charge goes from +1 to −1. (+1/−1) lies 4.46 eV above the valence-band top and 1.79 eV below the conduction-band bottom. It takes more than one electron at once (negative U), and there the charge 0 lies 0.81 eV higher.", "Counting from the valence-band top, the study from r²SCAN's energies, in HSE06's gap of 6.21 eV on r²SCAN's structure, has (+1/−1) at 4.34 eV.", "At a charge of +1, it has 1 O at 1.00 Å. At a charge of −1, it has 1 Ge at 1.51 Å.", "The defect's own relaxation in HSE06 gained 0.01 eV at +1, 0.02 eV at 0 and 0.01 eV at −1.", "From H₂ gas at 1000 K and 1 bar, whatever else that would form, H⁺ costs −1.78 eV with the Fermi level at the valence-band top.", "HSE06 often makes so wide a gap too narrow, by a few tenths of an eV or, in the widest, by over 2 eV, so levels may lie further from one edge or both than is given, and one just inside the true gap may be missed."]}, "run_times": {"this_property": ["Our DFT code, r²SCAN single point (12 atoms, 75 k-points): 5 s on 4 vCPUs (Intel Xeon 6975P-C).", "Our DFT code, HSE06 single point with band energies (12 atoms, 4×4×4 k-mesh, bands at 2 k-points): 31 s on 16 vCPUs (AMD EPYC).", "Our DFT code, r²SCAN single point with band energies (12 atoms, 147 k-points, bands at 4 k-points): 5 s on 4 vCPUs (Intel Xeon 6975P-C).", "Our DFT code, r²SCAN DFPT Γ-point phonons, permittivity and Born charges with their ground state (12 atoms, 75 k-points, further k-points of its own for the field's response): 48 s on 4 vCPUs (Intel Xeon 6975P-C).", "pydefect, finite-size charge corrections, 17 runs: 2 to 4 s each on 4 vCPUs, summing to 39 s.", "Its runs, timed or not, include those on the perfect crystal, and the semilocal search for the defect's structures."]}}